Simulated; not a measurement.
{"formula": "B2CS", "space_group": "I-42d", "property": "infrared spectrum", "method": {"name": "r²SCAN, from the harmonic vibrations at Γ and the Born charges", "program": "dft", "known_error": "In our tests of r²SCAN on 200 measured infrared and Raman lines of 41 crystals, half of the frequencies were within 1.6% and nine in ten within 7%, soft ones worst, but no intensity was compared with a measurement."}, "notes": ["By symmetry, the optical modes are A1 + 3B1, seen in Raman spectra alone; 3B2 + 6E, seen in both Raman and infrared spectra; and 2A2, seen in neither.", "Only a few kinds of bond are examined in naming a mode's motion, so it may also stretch others.", "The lines are at their harmonic, transverse frequencies. Stability away from Γ wasn't calculated. Intensities are areas, averaged over directions and for a mole of the formula as it's written. A relative one has the largest as 100, and is null where symmetry forbids the line. Brackets give the direction of the field that is absorbed. Only the main shares of the kinetic energy are given.", "The remaining notes are on the crystal's structure and ground state.", "The gap in r²SCAN is typically 20 to 30% too narrow, by our tests."], "values": {"infrared_active_lines": 9, "strongest_line_cm-1": 967, "its_intensity_km_per_mol": 1226, "total_intensity_km_per_mol": 2424, "highest_polar_longitudinal_frequency_cm-1": 1064, "lines": [{"frequency_cm-1": 404, "symmetry": "E (⊥ c)", "relative_intensity": 0, "raman_active": true, "kinetic_energy": "S 87%"}, {"frequency_cm-1": 470, "symmetry": "B1", "relative_intensity": null, "raman_active": true, "kinetic_energy": "S 93%"}, {"frequency_cm-1": 518, "symmetry": "B2 (∥ c)", "relative_intensity": 0, "raman_active": true, "kinetic_energy": "S 47%, C 30%, B 23%"}, {"frequency_cm-1": 549, "symmetry": "E (⊥ c)", "relative_intensity": 0, "raman_active": true, "kinetic_energy": "B 48%, S 34%, C 19%"}, {"frequency_cm-1": 609, "symmetry": "E (⊥ c)", "relative_intensity": 4, "raman_active": true, "kinetic_energy": "B 71%, S 25%"}, {"frequency_cm-1": 651, "symmetry": "E (⊥ c)", "relative_intensity": 11, "raman_active": true, "kinetic_energy": "B 69%, C 26%"}, {"frequency_cm-1": 690, "symmetry": "A1", "relative_intensity": null, "raman_active": true, "kinetic_energy": "B 100%"}, {"frequency_cm-1": 719, "symmetry": "B1", "relative_intensity": null, "raman_active": true, "kinetic_energy": "B 93%"}, {"frequency_cm-1": 729, "symmetry": "A2", "relative_intensity": null, "raman_active": false, "kinetic_energy": "B 100%"}, {"frequency_cm-1": 740, "symmetry": "B2 (∥ c)", "relative_intensity": 14, "raman_active": true, "kinetic_energy": "B 95%"}, {"frequency_cm-1": 810, "symmetry": "E (⊥ c)", "relative_intensity": 27, "raman_active": true, "kinetic_energy": "C 72%, B 28%", "motion": "stretches B–C"}, {"frequency_cm-1": 864, "symmetry": "B1", "relative_intensity": null, "raman_active": true, "kinetic_energy": "C 94%", "motion": "stretches B–C"}, {"frequency_cm-1": 930, "symmetry": "A2", "relative_intensity": null, "raman_active": false, "kinetic_energy": "B 100%", "motion": "stretches B–C"}, {"frequency_cm-1": 967, "symmetry": "E (⊥ c)", "relative_intensity": 100, "raman_active": true, "kinetic_energy": "C 59%, B 41%", "motion": "stretches B–C"}, {"frequency_cm-1": 1012, "symmetry": "B2 (∥ c)", "relative_intensity": 40, "raman_active": true, "kinetic_energy": "C 50%, B 50%", "motion": "stretches B–C"}]}, "structure": {"cell": {"a": 4.149, "c": 8.201}, "sites": [["B", "8d", 0.1853, 0.25, 0.125], ["C", "4a", 0, 0, 0], ["S", "4b", 0, 0, 0.5]], "relaxed_in": "r²SCAN", "starting_structure": "a calculated one from the Alexandria database"}, "ground_state": {"method": "r²SCAN", "program": "dft", "energy_above_hull_meV_per_atom": 75, "magnetic_order": "none"}, "notes_on_the_results": {"notes": ["The Born charges, as means over directions and each element's atoms, are 1.48 for B, −2.14 for C and −0.82 for S. A line's dipole needn't follow from the mean Born charges, since their principal values run from 1.03 to 1.75 for B."]}, "run_times": {"this_property": ["r²SCAN DFPT Γ-point phonons, permittivity and Born charges with their ground state (8 atoms, 200 k-points, 11×11×11 k-mesh for the density and further k-points of its own for the field's response): 18 s on 16 vCPUs (AMD EPYC)."]}}